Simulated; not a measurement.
{"formula": "La2SbTe", "space_group": "P4/mmm", "property": "barrier to an atom's migration", "of": {"atom": "La", "mechanism": "interstitial", "path": "the easiest"}, "method": {"name": "r²SCAN+rVV10 in a supercell, on paths from nudged elastic bands in the learned potential PET-MAD", "program": "The DFT code, with UPET 0.3.1 and ASE 3.30 for the paths", "known_error": ""}, "notes": ["The barrier is the least energy, above the lowest form of one isolated interstitial, at which the hops that were found join into an endless path. The energy to make the interstitial, its binding to other defects, and zero-point motion are left out.", "The supercell has 64 atoms and repeats every 13.0 Å, with the crystal's lattice held. The interstitial is neutral, since the crystal is a metal.", "The potential's own figures and the hops' lengths come from structures that the learned potential PET-MAD relaxed and DFT didn't. The potential was trained on r²SCAN.", "Within one search, any second potential only recalculates the energies, with no atom moved, and its figures aren't given here.", "The search follows a limited number of forms and hops, and can miss a lower path.", "Fixed settings of the search for hops, unless a run says otherwise: BFGS relaxes the defect's forms to 0.015 eV/Å or for 150 steps, whichever comes first. Each hop is first relaxed halfway along, in up to 5 of the roomiest ways past the atoms in between. Only hops that may bear on a barrier, and a few more, get a band, by one of those ways. Another way gets one only if its middle lies below that band's top, so a lower way can be missed. A band starts with 5 to 9 images between its ends, and has springs of 1 eV/Å² and the improved tangent. FIRE moves it to 0.3 eV/Å or for 25 steps, and then, with its top image climbing and looser limits for the others, to 0.04 eV/Å or for 80 steps. A band that passes a resting place is split there. A top image that hasn't settled is then moved on its own, by BFGS. A hop is given up if its ends relax to other places, if over 0.12 eV/Å is left on its top image, or if an atom jumps over 2.2 Å between images. In a larger cell BFGS relaxes each form and saddle to 0.01 eV/Å or for 110 steps, with a saddle kept from moving along its unstable mode, or along its band if none is found. It counts as lost there if its fastest atom's distance to one of its 4 nearest neighbours changes by over 0.3 Å. Any band still running 120 minutes into the search is stopped, and so is any relaxation at 180 minutes.", "Fixed settings of the denser bands in PET-MAD: up to 12 hops that still have no saddle, and may decide the easiest path or the barrier that was asked for, get such bands from two starts, and keep the lower. Those have 7 to 35 images between their ends, whatever number the run has set, and springs of 5 eV/Å². FIRE moves them whole for up to 250 steps, and only then do their top images climb, by BFGS. They are given up 220 minutes into the search, and in this potential the search's other two limits on time are 180 minutes longer than usual.", "Fixed settings of DFT's correction of a hop: it takes up to 10 quasi-Newton steps, which start from the potential's force constants and move no atom over 0.2 Å. They end once the next is predicted to change the energy by under 0.02 eV, or 0.06 after the last that is allowed, and that change is added. A saddle whose first forces reach 0.15 eV/Å (rms) is also tested by a step off it, if any step is left.", "The values leave out spin–orbit coupling."], "caution": "Some of these results are doubtful; see the notes after them.", "structure": {"cell": {"a": 4.592, "c": 6.488}, "sites": [["La", "1a", 0, 0, 0], ["La", "1d", 0.5, 0.5, 0.5], ["Sb", "1b", 0, 0, 0.5], ["Te", "1c", 0.5, 0.5, 0]], "relaxed_in": "r²SCAN+rVV10", "starting_structure": "a calculated one from the Alexandria database"}, "values": {"barrier_eV": 0.45, "path_crosses_the_crystal": "along a, or along a like direction in a separate row", "hops_calculated_in_DFT": [{"between": "two like interstitial sites", "atoms_move_by_Å": [2.9, 2.9], "saddle_above_the_lowest_form_eV": 0.45}, {"between": "two like interstitial sites", "atoms_move_by_Å": [2.73, 2.73], "saddle_above_the_lowest_form_eV": 0.61}, {"between": "two like interstitial sites", "length_Å": 3.24, "direction": "along ⟨110⟩", "saddle_above_the_lowest_form_eV": 0.72}, {"between": "two like interstitial sites", "atoms_move_by_Å": [2.73, 2.72], "saddle_above_the_lowest_form_eV": 0.72}], "neighbours_of_the_atom_that_moves_farthest": {"at_the_limiting_saddle": "1 Sb at 2.94 Å, 2 Te at 3.02 Å and 1 La at 2.71 Å", "nearest_other_atom_there": "La at 3.66 Å", "nearest_Sb_there_had_they_not_moved": "2.46 Å"}, "by_the_learned_potential_alone": {"barrier_without_size_correction_eV": null, "energies_along_the_limiting_hop_without_size_correction_eV": [0.0, 0.15, 0.56, 0.75, 0.44, 0.11, 0.0], "limiting_hop_bows_by_Å": 0.0}}, "ground_state": {"method": "r²SCAN+rVV10", "program": "dft", "energy_above_hull_meV_per_atom": 0, "magnetic_order": "none"}, "notes_on_the_results": {"notes": ["As the potential relaxes it in this supercell, without DFT, the interstitial is at (0.00, 0.50, 0.27), with 2 Sb at 2.97 Å, 2 Te at 3.08 Å and 4 La at 2.97 to 3.08 Å.", "The barrier isn't corrected for the strain between the defect and its periodic copies, which is often worth 0.1 eV. The potential's correction, from a cell of 320 atoms (24.3 Å), wasn't applied, since the potential misses r²SCAN+rVV10's energy for a form or saddle here by over 0.2 eV. With the larger cell's energies, the potential's own barrier would go from 0.75 to 0.27 eV. No elastic band was run there, and its forms and saddles were only relaxed again, so one of them may have turned into another.", "On the potential's interstitial and saddle, r²SCAN+rVV10 found forces of 0.11 eV/Å (rms). Relaxing them in r²SCAN+rVV10 moved atoms by up to 0.10 Å. That took 2 steps for the interstitial and 2 steps for the saddle.", "Of 16 candidate hops, the potential has a finished band for 5. The search dropped 4 of the 16 beforehand, for lying over about 5 eV halfway or for sliding to another resting place. With no correction for the cell's size, it has the limiting hop's top at 0.75 eV. The lowest hop that this calculation left to the potential is one in which 2 atoms move together, by 2.90 and 2.90 Å, with its top at 1.12 eV. Those with no finished band include one in which 2 atoms move, by 2.90 and 2.90 Å, whose roughly relaxed middle lies at 1.56 eV.", "Joining hops into one network in all three directions takes 0.61 eV, by a calculation that rests partly on structures which only the potential relaxed.", "The potential's own barrier has no value, since the top of a hop that may decide the barrier changes from 0.75 to 0.27 eV between supercells of 64 and 320 atoms. Taken as they stand, its energies give 0.75 eV in this supercell."]}, "run_times": {"this_property": ["The learned potential PET-MAD, relaxations and nudged elastic bands for an interstitial's hops, then single points of the smaller cell in PET-OMat (65 atoms, at least 5 paths, minima and saddles relaxed again with 321 atoms): 3.7 min on 16 vCPUs (AMD EPYC).", "The learned potential PET-MAD, finite-difference Hessian to precondition DFT's steps, 5 runs (65 atoms): 43 to 65 s each on 4 vCPUs (AMD EPYC), summing to 4.3 min.", "r²SCAN+rVV10 single point, 14 runs (65 atoms, 32 k-points): 96 s to 4.1 min each on 16 vCPUs, summing to 38 min.", "Together these used 11 vCPU-hours."]}}